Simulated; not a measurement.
{"formula": "Cs2CdCrS4", "space_group": "Fddd", "property": "magnetic ground state among collinear orders", "method": {"name": "r²SCAN+rVV10", "program": "dft", "known_error": "On insulators without a U in our tests, it told rightly whether a magnet has a net moment or is an antiferromagnet in 124 of 135, missed measured ordered moments by 0.4 μB on average, and gave an order to 9 of 22 that really have none. Its competing phases and elements may have used any of our builds. Put on one zero, their energies agreed within 0.13 meV per atom in nine of ten, but about one magnetic run in fifty ended in another state."}, "notes": ["The moments are spins alone, and a site's is that within a sphere whose radius is about 0.4 of its atom's shortest bond.", "Without a U, the gap in r²SCAN+rVV10 of a compound with moments on an open d shell can be several times too narrow."], "caution": "Some of these results are doubtful; see the notes after them.", "structure": {"origin_choice": 2, "cell": {"a": 5.992, "b": 13.643, "c": 24.238}, "sites": [["Cs", "16g", 0.125, 0.125, 0.3014], ["Cd", "8a", 0.125, 0.125, 0.125], ["Cr", "8b", 0.125, 0.125, 0.625], ["S", "32h", 0.0854, 0.2807, 0.8227]], "relaxed_in": "r²SCAN+rVV10", "starting_structure": "a calculated one from the Alexandria database"}, "values": {"magnetic_order": "antiferromagnetic", "kind_of_order_is_decided_in_this_method": true, "net_moment_μB_per_formula_unit": 0.0, "site_moments_μB": {"Cr": [1.84, -1.84], "S": [0.03, -0.03]}, "list_of_orders": [{"order": "the ground state's order (spins opposed in all of the Cr–Cr pairs at 5.99 Å, 1/4 at 7.11 Å and half at 7.45 Å)", "energy_meV_per_magnetic_atom": -0.6}, {"order": "parallel spins", "energy_meV_per_magnetic_atom": 0}, {"order": "spins opposed in all of the Cr–Cr pairs at 5.99 Å, 3/4 at 7.11 Å and half at 7.45 Å", "energy_meV_per_magnetic_atom": 0.7}, {"order": "spins opposed in none of the Cr–Cr pairs at 5.99 Å, half at 7.11 Å and none at 7.45 Å", "energy_meV_per_magnetic_atom": 1.0}]}, "ground_state": {"method": "r²SCAN+rVV10", "program": "dft", "energy_above_hull_meV_per_atom": 77}, "notes_on_the_results": {"notes": ["By their coarse meshes of k-points, the list's energies can be several meV off.", "Spins are opposed in all of the Cr–Cr pairs at 5.99 Å and in 1/4 at 7.11 Å. The spins form (111) layers 1.3 to 4.0 Å apart, two up and two down.", "This is the lowest state found from seven collinear starts. The list's distances and energies, per Cr, are from rougher runs with fewer k-points, on the structure relaxed from parallel spins. With the full k-points, and relaxed only where that promised a gain, this state lies 0.6 meV per Cr below parallel spins. Relaxing this order promised next to no gain, so its structure is the one to which the parallel start relaxed. The list leaves out further states, from +1.8 up."]}}